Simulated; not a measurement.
{"step": "CHCHCHCHCC* + O* → CCHCHCHCC* + OH*", "face": "Rh(100)", "about": "Part of a network of reactions for the thermal atomic layer deposition of Rh on itself. The slab was cut from the crystal at rev-vdW-DF2's lattice (a = 3.811 Å), and is 7.6 Å thick, with its lowest 60% of atoms held. In rev-vdW-DF2 its surface energy is 14% above that of the lowest face that was tried, (111). In rev-vdW-DF2's tests of this slab with Cl, CO and an adatom, a finer k-mesh than the energies' moved an energy of adsorption by up to 0.01 eV (0.6%), a wider cell (where the site was the same) by 0.007 eV (0.4%), and more held layers by 0.02 eV (1.1%), where the percentages are of those energies' mean size.", "method": "Plane-wave PAW DFT in our DFT code. rev-vdW-DF2 made the structures and vibrations, from starts that learned potentials proposed, and r²SCAN+rVV10, optB88-vdW and RPBE are single points on those structures. optB88-vdW is close kin to rev-vdW-DF2, so their agreement shows little, and RPBE has no dispersion, so it binds large fragments too weakly. A star marks what is adsorbed. Each fragment is alone in its cell on a clean face, where a film that grows is crowded and rough. Energies are electronic, with no zero-point energy unless they say so. The slab is Rh80, with its lowest 48 atoms held, in a cell of 1.16 nm² by 25 Å, with a dipole correction. Its k-mesh is 2×2 shifted for structures and 3×3 for energies, which are extrapolated from a Gaussian smearing of 0.2 eV. Each energy had a search for lower electronic states. rev-vdW-DF2's also tested for a magnet, and the other methods have spin only where it found one. Wavenumbers are with the slab held still, so by the reduced mass the stretch of a bond to one of its atoms is too low, by up to about half where that atom is much the lighter. Reactants and products are each at their lowest found, and apart, from runs that aren't among those timed here. Atoms count as bonded within 1.22 times the sum of their covalent radii plus 0.1 Å, and hollows of different stacking aren't told apart.", "search": "The learned potential PET-MAD began 18 scans and 40 guesses with the bonds half made, and refined the lowest, which it also tried at 24 other places. Another learned potential climbed from 32 copies of the lowest tops. DFT tried 3 of the lowest paths, and a lower one may exist. Moves between sites and conformers are taken to be faster than the step. One calculator jumped between all these structures, which is the likely cause of any warning on its trajectory's energy.", "known_errors": ["Against 15 barriers of small molecules on Ru, Rh, Ir and NiAl, derived from measurements (three are those of functionals that match molecular beams, one of them RPBE), the mean absolute error was 0.41 eV (46% of the mean size) in rev-vdW-DF2, 0.50 (55%) in r²SCAN+rVV10, 0.35 (39%) in optB88-vdW and 0.16 (18%) in RPBE. On average rev-vdW-DF2 put the 7 from the gas 0.56 eV (77%) too low, the 5 splittings on the surface 0.29 eV (31%) too low and the 3 recombinations 0.28 eV (22%) too high. In rev-vdW-DF2, 29 differences between them of over 0.2 eV (0.87 on average) were 58% off, and 86% had the right sign. So rev-vdW-DF2 missed our pass mark (0.2 eV and 25%, with differences under 50% off and 85% right in sign). RPBE met it. Trends between faces are barely tested. No measured case had a halogen, a precursor or a large ligand, or was on Mo or a silicide.", "A random 162 steps were searched again on PET-MAD alone, about three times as hard and from another seed. In rev-vdW-DF2 its top was over 0.1 eV lower (about 14% of a typical barrier) in 24, and that much higher in 11. Only 10 of the lower ones were converged saddles that lead to the products, and those were at most 0.5 eV lower.", "As a test of the program alone, VASP made r²SCAN+rVV10 single points on the same structures for 1099 steps of smaller fragments without spin. Its barriers differed from our DFT code's by a mean 0.004 eV (0.6% of their mean size), and by at most 0.03."], "outcome": "The top is a saddle that was converged on DFT's forces, with a negative curvature along its mode. DFT relaxations from its two sides gave the structures before and after it. Those could stop at 0.05 eV/Å, so either may be a shelf and no true minimum.", "top_above_the_reactants_eV": {"rev-vdW-DF2": 0.9, "r²SCAN+rVV10": 0.98, "optB88-vdW": 0.93, "RPBE": 0.89, "range": "0.09 eV, 10% of their mean size (0.08 eV without RPBE)"}, "reaction_energy_eV": {"rev-vdW-DF2": -0.13, "r²SCAN+rVV10": -0.07, "optB88-vdW": -0.13, "RPBE": -0.41, "range": "0.34 eV, 184% of their mean size (0.06 eV without RPBE)", "signs": "agree"}, "rates": {"about": "By transition-state theory, at kT/h over the highest in free energy of the top and the two sides, with no tunnelling, diffusion or count of equivalent paths. Where two fragments meet, a constant is per site, and is to be multiplied by both coverages. The adsorbate's atoms vibrate harmonically on a rigid slab, with imaginary modes and those under 50 cm⁻¹ raised to that, which understates the entropy of what is loosely bound.", "°C": [200, 300, 400], "forward": {"rev-vdW-DF2_zero_point_change_to_the_top_eV": -0.11, "rev-vdW-DF2_prefactor_over_the_top_at_300_°C_per_s": "2.7e+12", "log10_rate_constant_per_s": {"rev-vdW-DF2": [4.1, 5.5, 6.6], "r²SCAN+rVV10": [3.2, 4.8, 5.9], "optB88-vdW": [3.7, 5.2, 6.3], "RPBE": [4.1, 5.6, 6.6], "range": [0.9, 0.8, 0.7], "range_without_RPBE": [0.9, 0.7, 0.7]}}, "backward": {"rev-vdW-DF2_zero_point_change_to_the_top_eV": -0.11, "rev-vdW-DF2_prefactor_over_the_top_at_300_°C_per_s": "5.5e+11", "log10_rate_constant_per_s": {"rev-vdW-DF2": [2.0, 3.7, 4.9], "r²SCAN+rVV10": [1.7, 3.4, 4.6], "optB88-vdW": [1.7, 3.4, 4.6], "RPBE": [-0.9, 1.3, 2.8], "range": [2.9, 2.4, 2.1], "range_without_RPBE": [0.3, 0.3, 0.3]}}}, "in_rev-vdW-DF2": {"apart": {"CHCHCHCHCC*": "C to 4 Rh; C to 2 Rh (×2); C to 1 Rh (×3)", "O*": "O to 4 Rh", "CCHCHCHCC*": "C to 4 Rh (×2); C to 2 Rh; C to 1 Rh", "OH*": "O to 2 Rh"}, "along_the_path": {"before": {"eV_against_the_top_on_the_structures_mesh": -0.94, "parting_C9–H10_Å": 1.1, "forming_H10–O11_Å": 2.96, "bonded": "C to 4 Rh; C to 2 Rh (×2); C to 1 Rh (×3); O to 4 Rh"}, "top": {"eV_against_the_top_on_the_structures_mesh": 0.0, "parting_C9–H10_Å": 1.39, "forming_H10–O11_Å": 1.19, "bonded": "C to 4 Rh; C to 2 Rh (×2); C to 1 Rh (×3); O to 2 Rh"}, "after": {"eV_against_the_top_on_the_structures_mesh": -0.42, "parting_C9–H10_Å": 2.91, "forming_H10–O11_Å": 0.98, "bonded": "C to 2 Rh (×2); C to 1 Rh (×2); C to 3 Rh; O to 2 Rh"}}, "at_the_top": {"bonds_to_the_slab_Å": {"C1–Rh(s)": [1.96, 1.97, 2.45, 2.53], "C2–Rh(s)": [2.04, 2.1], "C3–Rh(s)": [2.15], "C5–Rh(s)": [2.22], "C7–Rh(s)": [2.29], "C9–Rh(s)": [1.98, 2.0], "O11–Rh(s)": [2.0, 2.0]}, "own_bonds_Å": {"C1–C2": 1.38, "C2–C3": 1.43, "C3–C5": 1.46, "C5–C7": 1.45, "C7–C9": 1.42, "C9–H10": 1.39, "H10–O11": 1.19}, "bader_charge_e": -1.22, "bader_charges_e": {"C1": -0.26, "C2": -0.23, "C3": -0.03, "C5": -0.07, "C7": -0.07, "C9": -0.36, "O11": -0.84}, "work_function_eV": {"clean": 5.37, "with_it": 4.92}, "d_band_centre_of_the_bonded_atoms_when_clean_eV": -1.69, "largest_move_of_a_slab_atom_Å": 0.29, "wavenumbers_cm-1": "1273i 143 203 291 318 336 352 379 402 444 465 483 510 523 574 610 751 776 810 874 898 992 1076 1108 1162 1220 1273 1329 1356 1432 3031 3040 3049", "structure_Å": "C1 0.00 0.00 1.13; C2 -1.31 -0.07 1.57; C3 -2.20 -1.05 2.11; H4 -1.79 -1.87 2.71; C5 -3.64 -0.83 2.15; H6 -4.21 -1.52 2.78; C7 -4.11 0.55 2.11; H8 -5.00 0.79 2.70; C9 -3.32 1.59 1.57; H10 -3.23 2.96 1.82; O11 -3.17 4.10 1.50; Rh(s) -1.78 -1.42 0.03; Rh(s) -1.80 1.43 0.28; Rh(s) 0.98 -1.33 0.09; Rh(s) 0.92 1.40 0.11; Rh(s) -4.45 -1.28 0.13; Rh(s) -4.57 1.44 0.05; Rh(s) -4.55 4.15 0.06; Rh(s) -1.75 4.11 0.10"}}, "run_times": ["a search for a fragment's poses with the learned potential PET-MAD (90 atoms): 888 s on 16 vCPUs (AMD EPYC).", "a search for a step's saddles with the learned potential PET-MAD (91 atoms): 2,282 s on 16 vCPUs (Intel Xeon).", "rev-vdW-DF2 search for a saddle and its ends in our DFT code, with the learned potential PET-MAD choosing the steps (91 atoms): 1,299 s on 16 vCPUs (AMD EPYC).", "rev-vdW-DF2 relaxation of a slab in our DFT code (80 atoms): 67 s on 16 vCPUs (Intel Xeon).", "rev-vdW-DF2 single point on a slab in our DFT code, with a search for lower electronic states, 3 runs (80 to 91 atoms): 36 to 970 s each on 16 vCPUs (AMD EPYC, Intel Xeon).", "r²SCAN+rVV10 single point on a slab in our DFT code, with a search for lower electronic states, 2 runs (80 to 91 atoms): 157 to 504 s each on 16 vCPUs (AMD EPYC, Intel Xeon).", "optB88-vdW single point on a slab in our DFT code, with a search for lower electronic states, 2 runs (80 to 91 atoms): 100 to 129 s each on 16 vCPUs (Intel Xeon).", "RPBE single point on a slab in our DFT code, with a search for lower electronic states, 2 runs (80 to 91 atoms): 103 to 153 s each on 16 vCPUs (Intel Xeon).", "searches for saddles and their ends with a learned potential, and not DFT (91 atoms): 35 s on one shared H100.", "rev-vdW-DF2 force constants of an adsorbate by finite differences in our DFT code, 2 runs (91 atoms): 586 to 1,006 s each on 16 vCPUs (AMD EPYC, Intel Xeon)."]}